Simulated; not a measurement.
{"formula": "HfPdAuGa", "space_group": "F-43m", "property": "Mössbauer parameters", "of": {"nucleus": "197Au"}, "method": {"name": "r²SCAN", "program": "dft", "known_error": "In our tests on ten salts, and no alloy, its splittings missed the measured ones by 0.4 mm/s on average, and by as much where they were small."}, "notes": ["The parameters are for atoms at rest. They are calculated with harder PAW data than usual. Velocities are for the γ ray of 77.3 keV.", "The line was fitted to shifts from −1.47 to +2.45 mm/s, so one outside that range may be further off.", "The values leave out spin–orbit coupling."], "structure": {"cell": {"a": 6.478}, "sites": [["Hf", "4a", 0, 0, 0], ["Pd", "4c", 0.25, 0.25, 0.25], ["Au", "4d", 0.75, 0.75, 0.75], ["Ga", "4b", 0.5, 0.5, 0.5]], "relaxed_in": "r²SCAN", "starting_structure": "a calculated one from the Alexandria database"}, "values": {"sites": {"Au": {"isomer_shift_mm_per_s": null, "quadrupole_splitting_mm_per_s": 0}}}, "ground_state": {"method": "r²SCAN", "program": "dft", "energy_above_hull_meV_per_atom": 116, "magnetic_order": "none"}, "notes_on_the_results": {"notes": ["At Au the isomer shift comes out as +4.66 mm/s.", "By Löwdin's projections, Au's d orbitals hold 9.50 electrons. These counts move charge from anions to cations, so they compare only between sites with like neighbours, and to about 0.03 electron.", "The isomer shift is against a source in Pt, from the density at the nucleus by a straight line that is fitted to the measured shifts of 12 sites. It misses those by nearly a fifth of their range, so the shift isn't given as a value."]}, "run_times": {"this_property": ["r²SCAN single point with electric field gradients, 2 runs (4 atoms, 800 eV cutoff): 82 s (18×18×18 k-mesh) and 3.0 min (25×25×25 k-mesh) on 4 vCPUs (Intel Xeon).", "r²SCAN single point (4 atoms, 15×15×15 k-mesh): 24 s on 4 vCPUs (Intel Xeon).", "Together these used 19 vCPU-minutes."]}}